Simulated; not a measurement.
{"formula": "C18H32MnN2O8P2", "space_group": "P-1", "property": "surface energy and band edges", "of": {"face": "(1 1 1)", "termination": "half a plane of H, with H at 0.18 Å beneath it as cut"}, "method": {"name": "r²SCAN+rVV10 on a slab, with HSE06 for the band edges that are marked so", "program": "dft", "known_error": "Magnets with a gap are untested, and on ten faces of other crystals ionisation energies were on average 0.8 eV too low in r²SCAN and 0.4 eV off in HSE06, and up to 1.7 and 1.1 too low."}, "notes": ["The slab was started in the crystal's magnetic order, and no other was tried at the face.", "Layers, chains or molecules can stay where the learned potential left them, with forces under the limit, so the outer atoms' moves are unsure.", "The moments are sizes, for each element's outermost atoms, however deep those lie. Each is within a sphere whose radius is about 0.4 of its atom's shortest bond, so a change in that bond at the face changes the value by that alone.", "The cut leaves half of one plane on each side, and a face that ends in a whole plane can have very different values.", "The cut breaks only hydrogen bonds, 1.9 H···O (1.70 Å) per nm², for the two new faces together.", "The slab's atoms weren't shaken in DFT, so any distortion that orders the orbitals at the face may have been missed. In our tests with a U on six faces whose ions have a choice of orbitals, shaking lowered two surface energies, by 12 and 23%.", "The slab is bare and stoichiometric. A learned potential (PET-OMat) chose its cut and starting positions, from which r²SCAN+rVV10 relaxed it, with its middle held. A reconstruction may have been missed.", "The remaining notes are on the crystal's structure and ground state.", "Without a U, the gap in r²SCAN+rVV10 of a compound with moments on an open d shell can be several times too narrow.", "r²SCAN+rVV10 can choose the wrong magnetic order, or give one to a crystal that really has none."], "caution": "The crystal's structure or ground state is in some doubt; see the notes after the results.", "structure": {"cell": {"a": 6.561, "b": 8.665, "c": 10.166, "alpha": 78.41, "beta": 84.64, "gamma": 80.74}, "sites": [["N", "2i", 0.1971, 0.9823, 0.8096], ["H", "2i", 0.0271, 0.0884, 0.2838], ["H", "2i", 0.0227, 0.5227, 0.8123], ["H", "2i", 0.032, 0.5389, 0.636], ["H", "2i", 0.0251, 0.2871, 0.0374], ["H", "2i", 0.0766, 0.349, 0.7416], ["H", "2i", 0.1712, 0.9213, 0.4972], ["H", "2i", 0.1885, 0.7221, 0.3866], ["H", "2i", 0.2587, 0.2479, -0.0084], ["H", "2i", 0.2699, 0.5279, 0.4763], ["H", "2i", 0.3184, 0.5113, 0.9571], ["H", "2i", 0.3126, 0.2975, 0.3676], ["H", "2i", 0.3453, 0.3167, 0.191], ["H", "2i", 0.3373, 0.9379, 0.32], ["H", "2i", 0.4465, 0.0466, 0.8857], ["H", "2i", 0.4527, 0.6357, 0.3747], ["H", "2i", 0.5337, 0.3715, 0.2802], ["Mn", "1a", 0, 0, 0], ["C", "2i", 0.0152, 0.5327, 0.2679], ["C", "2i", 0.1256, 0.9476, 0.7015], ["C", "2i", 0.2385, 0.9533, 0.5792], ["C", "2i", 0.2475, 0.5397, 0.2642], ["C", "2i", 0.2932, 0.6115, 0.3821], ["C", "2i", 0.3681, 0.3718, 0.2751], ["C", "2i", 0.3879, 0.021, 0.7974], ["C", "2i", 0.4371, 0.9966, 0.5644], ["C", "2i", 0.4891, 0.9703, 0.3213], ["P", "2i", 0.3278, 0.6655, 0.1075], ["O", "2i", 0.1407, 0.2002, 0.0419], ["O", "2i", 0.2296, 0.8354, 0.1074], ["O", "2i", 0.2325, 0.6062, 0.9908], ["O", "2i", 0.4377, 0.3612, 0.9116]], "relaxed_in": "r²SCAN+rVV10", "starting_structure": "a measured one from the Crystallography Open Database", "slab": {"atoms": 252, "thickness_A": 21.0, "surface_cell": {"a": 9.99, "b": 11.57, "gamma": 66.9}}}, "values": {"surface_energy_J_per_m2": 0.16, "ionisation_energy_eV": 3.88, "electron_affinity_eV": 3.09, "ionisation_energy_hse06_eV": 5.12, "electron_affinity_hse06_eV": 2.74, "gap_at_face_eV": 0.79, "tensile_surface_stress_averaged_over_directions_N_per_m": 0.0, "outer_atoms_move_out_from_slab_middle_A": {"H": 0.06}, "moment_within_spheres_of_topmost_atoms_μB": {"Mn": 4.15}, "their_moment_within_spheres_in_the_crystal_μB": {"Mn": 4.18}}, "ground_state": {"method": "r²SCAN+rVV10", "program": "dft", "energy_above_hull_meV_per_atom": 115, "magnetic_order": "ferromagnetic", "kind_of_order_is_decided_in_this_method": false}, "notes_on_the_results": {"notes": ["The remaining notes are on the crystal's structure and ground state.", "Its volume ends 7% smaller than in the measured structure from which it began. The calculation leaves out thermal and zero-point expansion.", "The magnetic order is undecided, since the lowest states are too close to rank with confidence."]}, "run_times": {"this_property": ["The learned potential PET-OMat, first guess at the structure, which DFT may not use (63 atoms): 36 s on 4 vCPUs (AMD EPYC).", "The learned potential PET-OMat, screening and relaxations of candidate slabs, 6 runs: from 10 s (at most 96 atoms) to 28 min (at most 200 atoms, 14 faces) on 16 vCPUs (AMD EPYC), summing to 40 min.", "r²SCAN+rVV10 relaxation in a fixed cell, 6 runs (spin-polarised, cell with vacuum): from 2.8 min (126 atoms, 12 k-points, 12 steps) to 7.5 min (189 atoms, 12 k-points, 13 steps) on 16 vCPUs (AMD EPYC), summing to 32 min.", "r²SCAN+rVV10 single point, 13 runs (spin-polarised): from 31 s (63 atoms, 63 k-points) to 4.5 min (189 atoms, 20 k-points, cell with vacuum) on 16 vCPUs (AMD EPYC), summing to 24 min.", "r²SCAN+rVV10 single point with band energies, 5 runs (spin-polarised): from 14 s (63 atoms, 18 k-points, bands at 1 k-point) to 7.7 min (189 atoms, 20 k-points, bands at 20 k-points, cell with vacuum) on 16 vCPUs (AMD EPYC), summing to 16 min.", "HSE06 single point with band energies (63 atoms, 18 k-points, bands at 6 k-points, spin-polarised): 55 s on 32 vCPUs (AMD EPYC).", "HSE06 single point, 3 runs (spin-polarised, cell with vacuum): from 4.7 min (126 atoms, 6 k-points) to 12 min (189 atoms, 4 k-points) on 16 vCPUs (AMD EPYC), summing to 22 min.", "Together these used 36 vCPU-hours.", "These runs were for 3 cuts of its faces together."]}}